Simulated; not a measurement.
{"formula": "Ba3CaRhO6", "space_group": "R-3c", "property": "electric field gradients and quadrupole couplings", "method": {"name": "r²SCAN", "program": "dft", "known_error": "In our tests on 74 crystals, none a known magnet or with a U, 83 quadrupole couplings lay typically 10% from the measured ones, but small ones can be far off, and in four salts with nearly degenerate d orbitals Fe's Mössbauer splittings were mostly 1.6 to 3 times too large."}, "notes": ["The gradients are for atoms at rest. Vzz is the tensor's principal value of largest size. A coupling is the size of eQVzz/h, for the isotope's tabulated quadrupole moment Q (Stone, IAEA, INDC(NDS)-0833, 2021).", "The remaining notes are on the crystal's structure and ground state.", "r²SCAN can choose the wrong magnetic order, or give one to a crystal that really has none."], "caution": "Some of these results are doubtful; see the notes after them.", "structure": {"cell": {"a": 10.241, "c": 11.7}, "sites": [["Ba", "18e", 0.3634, 0, 0.25], ["Ca", "6a", 0, 0, 0.25], ["Rh", "6b", 0, 0, 0], ["O", "36f", 0.0186, 0.168, 0.3943]], "relaxed_in": "r²SCAN", "starting_structure": "a guess, made by putting other elements into another crystal's structure, and relaxing or resizing it with learned potentials"}, "values": {"sites": {"Ba": {"Vzz_1e21_V_per_m2": -13.1, "asymmetry": 0.88, "isotope": "137Ba", "quadrupole_coupling_size_MHz": 74.8, "highest_NQR_line_MHz": 42.0}, "Ca": {"Vzz_1e21_V_per_m2": -6.04, "asymmetry": 0.06, "isotope": "43Ca", "quadrupole_coupling_size_MHz": 5.95, "highest_NQR_line_MHz": 1.28}, "Rh": {"Vzz_1e21_V_per_m2": -17.3, "asymmetry": 0.09}, "O": {"Vzz_1e21_V_per_m2": 9.58, "asymmetry": 0.07, "Vzz_axis": "towards a neighbouring Rh", "isotope": "17O", "quadrupole_coupling_size_MHz": 5.93, "highest_NQR_line_MHz": 1.78}}}, "ground_state": {"method": "r²SCAN", "program": "dft", "energy_above_hull_meV_per_atom": 0, "magnetic_order": "ferromagnetic", "kind_of_order_is_decided_in_this_method": false}, "notes_on_the_results": {"notes": ["Among the atoms of O, Vzz lies along 6 different directions.", "By Löwdin's projections, O's p orbital along the axis of Vzz holds 1.50 electrons, and the two across it 1.73 each on average. These counts move charge from anions to cations, so they compare only between sites with like neighbours, and to about 0.03 electron. In our tests such counts followed large changes of a gradient, but not always those of about 10%.", "The gradients are those of the magnetic state, whose order, uneven filling of the orbitals or slight distortion can give a site a gradient or an asymmetry that the structure's symmetry forbids. Where it makes a site's atoms differ, the largest is given. Vzz runs from +8.22 to +9.58 at O and from −13.1 to +12.0 at Ba. An NQR line leaves out the hyperfine field of that order, which would split it.", "Where the asymmetry is near 1, Vzz's sign and axis say little.", "The remaining notes are on the crystal's structure and ground state.", "The magnetic order is undecided, since the lowest states are too close to rank with confidence.", "A distortion to a lower symmetry strains the crystal by up to 0.7% and shifts atoms by up to 0.04 Å, which is averaged out in the structure that is given.", "Without a U, the gap in r²SCAN of a compound with moments on an open d shell can be several times too narrow.", "The ground state leaves out spin–orbit coupling, which is strong on Rh, and can change or remove the moments, and with them the order and any gap."]}, "run_times": {"this_property": ["r²SCAN single point with electric field gradients (22 atoms, 120 k-points, spin-polarised): 36 s on 16 vCPUs (AMD EPYC).", "r²SCAN single point (22 atoms, 120 k-points, spin-polarised): 46 s on 16 vCPUs (AMD EPYC).", "Together these used 22 vCPU-minutes."]}}